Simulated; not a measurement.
{"formula": "Ba3In2O6", "space_group": "I4/mmm", "property": "point defect", "of": {"defect": "Ba vacancy", "site": ["Ba", "4e", 0, 0, 0.1831]}, "method": {"name": "HSE06 supercell at one k-point, with the atoms held where r²SCAN left them after a search in PBEsol, and corrected for its size", "program": "VASP 6.6.1, with our DFT code for the band gap and the permittivities, and pydefect 0.10.1 for the correction", "known_error": "This sort of defect wasn't checked systematically, but donors' levels deeper than 0.1 eV were 0.3 eV from measured ones on average, and anion vacancies' 0.5 eV; it binds localised holes less deeply than our study in r²SCAN, by up to 2 eV in the widest gaps."}, "notes": ["At a charge of 0 or above, the vacancy's holes can bond the anions around it in many ways. So further starting structures brought those anions together, or moved one towards the empty site. The most promising new structures, if any, were also relaxed in r²SCAN, and count where it finds them clearly lower. A still lower one isn't ruled out.", "The remaining notes are on the crystal's structure and ground state.", "The gap of an oxide of Zn, Cd, In or tetravalent Sn in r²SCAN is often half the real one."], "caution": "Some of these results are doubtful; see the notes after them.", "structure": {"cell": {"a": 4.203, "c": 21.653}, "sites": [["Ba", "2a", 0, 0, 0], ["Ba", "4e", 0, 0, 0.1831], ["In", "4e", 0, 0, 0.3977], ["O", "4e", 0, 0, 0.3016], ["O", "8g", 0, 0.5, 0.084]], "relaxed_in": "r²SCAN", "starting_structure": "a measured one from the Crystallography Open Database"}, "values": {"host_band_gap_eV": 2.1, "stable_charges": null, "transition_levels": [{"charges": "0/-1", "above_valence_band_eV": null, "below_conduction_band_eV": null}, {"charges": "-1/-2", "above_valence_band_eV": null, "below_conduction_band_eV": null}]}, "ground_state": {"method": "r²SCAN", "program": "our DFT code", "energy_above_hull_meV_per_atom": 0, "magnetic_order": "none"}, "notes_on_the_results": {"notes": ["Charges from +2 to −2 were calculated, in a supercell of 99 atoms whose images lie 12.6 Å apart. There, at one mean-value k-point, away from Γ, VASP relaxed 27 defect structures with PBEsol, and then, with r²SCAN, the best at each charge that the defect held. A relaxation stops, often at its first step in the second functional, once it is predicted to gain under 4 meV more in the first or 8 meV in the second, and that gain is counted. One that runs out of steps may have up to 50 meV left. The size correction (after Kumagai and Oba) uses a static permittivity of 17 to 25 by axis. Of two sites it is on the one that is lowest at a charge of −2, by 0.75 eV in PBEsol. Its other charges were started only there, and on another site its levels may differ.", "VASP then ran HSE06 on two of the defect's structures and on the perfect cell, with the atoms held. Those are the states that were stable in r²SCAN or might become so, and the hybrid hasn't tested any other charge. The valence-band top is the perfect cell's highest level, moved by r²SCAN's step from its k-point to the true top, and the gap of 2.1 eV is HSE06's by our DFT code.", "As the Fermi level rises through the gap, the defect's charge seems to go from 0 to −1, then −2. (0/−1) isn't settled: at a charge of 0, a further hole may well be held like the one before it, but this method can't show by how much. (−1/−2) isn't settled: at a charge of −1, the study in r²SCAN, with self-interaction taken out, traps its hole, and the hybrid binds it less than that study does, and by under 0.6 eV if at all, on a structure from that study. It isn't known whether the defect can turn positive.", "Counting from the valence-band top, the study from r²SCAN's energies, in the same gap, has (0/−1) not settled; (−1/−2) at 0.60 eV. That study's energy at a charge of −1 isn't plain r²SCAN's, whose self-interaction tends to spread a carrier. The trapped hole's energy is taken from its orbital, as calculated in the same structure without that carrier.", "At a charge of −2, its 9 nearest O (at first 2.57 to 3.00 Å away) move about 0.2 Å outwards.", "With self-interaction taken out, the study in r²SCAN traps a hole 0.60 eV from the valence-band top, at a charge of −1. Methods can differ by half an eV or more on such a carrier, even on one structure.", "These further numbers aren't settled. A state at a charge of −1 isn't counted, since a carrier is bound less than in r²SCAN with its self-interaction taken out. If it is counted, then by HSE06's own states, at −1 and −2, (−1/−2) lies 0.22 eV above the valence-band top.", "The study in r²SCAN has these doubts, which the hybrid hasn't tested. With the Fermi level at the valence-band top, In on Ba's site and a distant vacancy of In together cost 1.7 eV less, so there this vacancy may turn into such a pair."]}, "run_times": {"this_property": ["Our DFT code, r²SCAN single point (11 atoms, 64 k-points): 6 s on 4 vCPUs (AMD EPYC).", "Our DFT code, HSE06 single point with band energies (11 atoms, 147 k-points, bands at 2 k-points): 84 s on 16 vCPUs (AMD EPYC).", "Our DFT code, r²SCAN single point with band energies (11 atoms, 147 k-points, bands at 4 k-points): 22 s on 4 vCPUs (Intel Xeon).", "Our DFT code, r²SCAN DFPT Γ-point phonons, permittivity and Born charges with their ground state (11 atoms, 100 k-points, further k-points of its own for the field's response): 35 s on 16 vCPUs (AMD EPYC).", "pydefect, finite-size charge corrections, 32 runs: 2 to 6 s each on 4 vCPUs, summing to 75 s.", "Its runs, timed or not, include those on the perfect crystal, and the semilocal search for the defect's structures."]}}